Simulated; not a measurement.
{"formula": "Cs2Ce2HfSe6", "space_group": "C2/m", "property": "refractive index and optical absorption", "method": {"name": "r²SCAN+rVV10 by independent particles, moved to HSE06's gap, without excitons, local fields, phonons or spin–orbit coupling", "program": "dft", "known_error": "We have no test on magnets, and in our tests on 54 other crystals with direct gaps over 1.2 eV, it missed the refractive index measured below the gap by 3% on average."}, "notes": ["Spin–orbit coupling, which is left out, splits a partly filled f shell, and may change the gap and this spectrum markedly.", "The onsets share the error of HSE06's gap. We have no test on such magnets, and in our tests on 44 magnetic insulators of 3d metals HSE06 missed the measured gap by 0.7 eV on average.", "Coordinates of k are in the reciprocal axes of the conventional cell.", "The remaining notes are on the crystal's structure and ground state.", "r²SCAN leaves the 4f electron of trivalent Ce at the Fermi level, which can make an insulator a metal. A partly filled 4f shell has several states in r²SCAN, and a calculation can end in one that is up to 0.1 eV per atom above the lowest.", "Beside the open 4f shell of trivalent Ce, Eu or Yb, the gap in r²SCAN+rVV10 usually opens at the 4f levels, and was 4 to 8 times too narrow in our tests on five oxides.", "r²SCAN+rVV10 can choose the wrong magnetic order, or give one to a crystal that really has none."], "caution": "Some of these results are doubtful; see the notes after them.", "structure": {"cell": {"a": 7.307, "b": 12.523, "c": 8.801, "beta": 106.82}, "sites": [["Cs", "4g", 0, 0.1732, 0], ["Ce", "4h", 0, 0.3334, 0.5], ["Hf", "2c", 0, 0, 0.5], ["Se", "4i", 0.2395, 0, 0.3167], ["Se", "8j", 0.2181, 0.1524, 0.6847]], "relaxed_in": "r²SCAN+rVV10", "starting_structure": "a calculated one from the Alexandria database"}, "values": {"refractive_index_at_long_wavelengths": 2.11, "electronic_permittivity": 4.46, "refractive_index_at_589_nm": 2.19, "refractive_index_at_589_nm_by_polarisation": {"perpendicular to the ab plane": 2.09, "along a": 2.24, "along b": 2.24}, "birefringence_at_long_wavelengths": 0.126, "birefringence_at_589_nm": 0.154, "abbe_number": 19, "onset_of_direct_absorption_at_1_per_μm_eV": 2.99, "onset_above_band_gap_eV": 0.34, "onset_of_direct_absorption_at_10_per_μm_eV": 4.75, "direct_absorption_at_589_nm_per_μm": 0, "efficiency_of_an_ideal_solar_cell_0.5_μm_thick_by_direct_absorption_percent": 3.3}, "ground_state": {"method": "r²SCAN+rVV10", "program": "dft", "energy_above_hull_meV_per_atom": 23, "magnetic_order": "antiferromagnetic", "kind_of_order_is_decided_in_this_method": false}, "notes_on_the_results": {"notes": ["Every transition is moved up by 2.10 eV, which makes the least direct gap 2.86 eV, as in HSE06. The band gap in HSE06 is 2.65 eV, and without phonons nothing is absorbed between the two.", "The transition across r²SCAN+rVV10's least direct gap, at the zone-boundary point k = (0, 1, 0), is forbidden or nearly so: its Kane energy 2|p|²/m is under 0.01 eV. The first transition at that point whose mean Kane energy is 1 eV or more lies 1.86 eV higher.", "Some polarisation reaches 1 per μm at 2.96 eV, but from 4.09 to 4.62 eV none does, and only at 4.67 eV do they all. The first polarisation lies at 18° from a and the last nearly perpendicular to the ab plane, 78° apart. In between, the strongest absorption falls back to 0.02 per μm, at 3.78 eV.", "Up to 10 eV, the mean ε₂, smoothed by 0.1 eV, has peaks of 0.24 at 3.1 eV, 8.2 at 5.2 eV and 7.0 at 8.1 eV.", "Sunlight (AM1.5G) offers 4.5 mA/cm² above the band gap of 2.65 eV, of which a film 500 nm thick on a mirror, with no reflection at its front, absorbs 1.5 by direct transitions. With only the radiative loss of a perfect absorber with that gap, a film's efficiency would be 3.3%. That is as uncertain as the absorption near the edge.", "The shift exceeds the gap that it corrects, so the strength of the absorption near the edge is uncertain. Where that absorption is strong, the index is uncertain too, even at long wavelengths. In a magnet one shift for all transitions is crude, and those within an ion's own shell, which colour many such crystals, are missing. r²SCAN+rVV10 misplaces the f levels of Ce, so the transitions from or to them are unreliable.", "A weaker band lies below the main absorption, and the onset at 1 per μm may be either's.", "The remaining notes are on the crystal's structure and ground state.", "The magnetic order is undecided, since the lowest states are too close to rank with confidence.", "The gap depends on the order: in r²SCAN+rVV10 and on the same k-points, another state, with a net moment of 2.0 μB per formula unit, has a gap that is 0.10 eV narrower."]}, "run_times": {"this_property": ["HSE06 single point with band energies (11 atoms, 3×3×3 k-mesh, bands at 6 k-points, spin-polarised): 9.1 min on 16 vCPUs (Intel Xeon).", "r²SCAN+rVV10 single point with independent-particle optics, 2 runs (11 atoms, 100 k-points, spin-polarised): 2.5 min (1 k-point for the optics, 48 empty bands) and 21 min (95 empty bands, k·p interpolation between the k-points) on 16 vCPUs (Intel Xeon).", "Together these used 8.8 vCPU-hours."]}}